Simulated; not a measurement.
{"formula": "VAu5", "space_group": "Cmmm", "property": "surface energy and work function", "of": {"face": "(1 1 0)", "terminations": ["Au, with V at 0.64 Å beneath it as cut", "Au, with Au at 0.64 Å and Au at 1.28 Å beneath it as cut"]}, "method": {"name": "r²SCAN on a slab", "program": "dft", "known_error": "In our r²SCAN tests on four faces of Fe and Ni, work functions were 0.25 to 1.0 eV too low, and Fe's mean surface energy matched measurement; other magnets' are untested."}, "notes": ["The slab was started in the crystal's magnetic order, and no other was tried at the face.", "The surface stress is rough: in our test on one face of a metal, it went from 0.8 to 1.9 N/m with the mesh and the thickness.", "The moments are sizes, for each element's outermost atoms, however deep those lie. Each is within a sphere whose radius is about 0.4 of its atom's shortest bond, so a change in that bond at the face changes the value by that alone.", "The cut breaks 38.2 Au–Au (2.89 to 3.00 Å) and 15.3 V–Au (2.89 to 2.90 Å) bonds per nm², for the two new faces together.", "The slab's two sides differ, so its energy and stress are their means, and any pair of numbers is in the order of the terminations.", "The slab is bare and stoichiometric. A learned potential (PET-OMat) chose its cut and starting positions, from which r²SCAN relaxed it, with its middle held. A reconstruction may have been missed, and no other thickness was tried.", "The values leave out spin–orbit coupling.", "The remaining notes are on the crystal's structure and ground state.", "r²SCAN can give a metal moments that are too large, or that the real one lacks, and can choose the wrong order."], "values": {"mean_surface_energy_J_per_m2": 1.17, "work_function_eV": [4.67, 4.73], "mean_tensile_surface_stress_averaged_over_directions_N_per_m": 1.6, "outer_atoms_move_out_from_slab_middle_A": [{"Au": -0.09}, {"Au": -0.26}], "moment_within_spheres_of_topmost_atoms_μB": [{"V": 2.59}, {"V": 2.37}], "their_moment_within_spheres_in_the_crystal_μB": [{"V": 2.54}, {"V": 2.54}]}, "structure": {"cell": {"a": 4.17, "b": 12.298, "c": 4.03}, "sites": [["V", "2a", 0, 0, 0], ["Au", "2c", 0.5, 0, 0.5], ["Au", "4i", 0, 0.337, 0], ["Au", "4j", 0, 0.1628, 0.5]], "relaxed_in": "r²SCAN", "starting_structure": "a calculated one from the Alexandria database", "slab": {"atoms": 36, "thickness_A": 11.9, "surface_cell": {"a": 6.49, "b": 8.06, "gamma": 90.0}}}, "ground_state": {"method": "r²SCAN", "program": "dft", "energy_above_hull_meV_per_atom": 39, "magnetic_order": "antiferromagnetic"}, "notes_on_the_results": {"notes": ["Another cut of this face gives 1.16 J/m², as the mean of its two sides.", "Another cut of this face gives 1.23 J/m²."]}, "run_times": {"this_property": ["The learned potential PET-OMat, first guess at the structure, which DFT may not use (12 atoms): 7 s on 4 vCPUs (AMD EPYC).", "The learned potential PET-OMat, screening and relaxations of candidate slabs, 3 runs (at most 96 atoms): from 34 s (1 face) to 3.5 min (13 faces) on 16 vCPUs (AMD EPYC), summing to 5.2 min.", "r²SCAN relaxation in a fixed cell, 6 runs (spin-polarised, cell with vacuum): from 1.9 min (24 atoms, 49 k-points, 4 steps) to 8.5 min (72 atoms, 15 k-points, 5 steps) on 16 vCPUs, summing to 25 min.", "r²SCAN single point, 10 runs (spin-polarised): from 57 s (12 atoms, 1,100 k-points) to 9.2 min (36 atoms, 63 k-points, cell with vacuum) on 16 vCPUs, summing to 40 min.", "Together these used 19 vCPU-hours.", "These runs were for 6 cuts of its faces together."]}}